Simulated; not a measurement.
{"formula": "SnO2", "space_group": "P4_2/mnm", "property": "point defect", "of": {"defect": "B on Sn's site"}, "method": {"name": "DD-RSH-CAM supercell at one k-point, with the atoms relaxed from where r²SCAN left them after a search in PBEsol, and corrected for its size, with r²SCAN's changes of energy in a larger supercell of 144 atoms", "program": "VASP 6.6.1, with our DFT code for the band gap and the permittivities, and pydefect 0.10.1 for the correction", "known_error": "This sort of defect wasn't checked systematically, but donors' levels deeper than 0.1 eV were 0.4 eV from measured ones on average, and anion vacancies' 0.2 eV; those tests had no larger supercell and no relaxation in the hybrid. This method failed a later check on impurities of many sorts, though it would have passed without the cases in Ge. It missed 6 of 24 measured levels, and we allowed at most a fifth. With each missed one put at a band edge, it was off by 19% of the gap on average, and a guess of mid-gap by 28%. That leaves out 82 more, which it hadn't settled or hadn't been run for. Of the 17 in hosts other than Ge it missed 3, and was off by 14%, against that guess's 25%."}, "notes": ["Charges from +3 to −1 were calculated, in a supercell of 72 atoms whose images lie 9.5 Å apart. There, at one mean-value k-point, away from Γ, VASP relaxed 24 defect structures with PBEsol, and then, with r²SCAN, the best at each charge that the defect held. A relaxation stops, often at its first step in the second functional, once it is predicted to gain under 4 meV more in the first or 8 meV in the second, and that gain is counted. One that runs out of steps may have up to 50 meV left. The size correction (after Kumagai and Oba) uses a static permittivity of 9.6 to 11.9 by axis.", "This B has no valence electron left to give once the defect's charge is −1, so at +3 the further holes are on the host's atoms. Only the nearest neighbours are listed, so longer bonds may be left out.", "In our tests on nine oxides of Zn, Cd or main-group metals, DD-RSH-CAM's gap was always wider than the measured one, by 0.7 eV on average. So this gap may be too wide, and levels may lie nearer one edge or both than is given.", "The remaining notes are on the crystal's structure and ground state.", "The gap of an oxide of Zn, Cd, In or tetravalent Sn in r²SCAN is often half the real one."], "caution": "Some of these results are doubtful; see the notes after them.", "structure": {"cell": {"a": 4.76, "c": 3.201}, "sites": [["Sn", "2a", 0, 0, 0], ["O", "4f", 0.3059, 0.3059, 0]], "relaxed_in": "r²SCAN", "starting_structure": "a measured one from the Crystallography Open Database"}, "values": {"host_band_gap_eV": 4.15, "stable_charges": [3, 2, 0, -1], "transition_levels": [{"charges": "+3/+2", "above_valence_band_eV": 1.58, "below_conduction_band_eV": 2.57}, {"charges": "+2/0", "above_valence_band_eV": 2.09, "below_conduction_band_eV": 2.06}, {"charges": "0/-1", "above_valence_band_eV": 2.75, "below_conduction_band_eV": 1.4}], "capture_of_a_carrier": {"charge_before": 0, "captures": "electron", "zero_phonon_line_eV": 1.4, "relaxation_energy_eV": 1.35, "mean_phonon_energy_meV": 62, "huang_rhys_factor": 21.8, "classical_barrier_to_nonradiative_capture_eV": 0.0, "emission_peak_if_radiative_eV": null, "emission_width_at_300_K_eV": null}}, "ground_state": {"method": "r²SCAN", "program": "our DFT code", "energy_above_hull_meV_per_atom": 0, "magnetic_order": "none"}, "notes_on_the_results": {"notes": ["VASP then relaxed the perfect cell and six of the defect's structures in DD-RSH-CAM, on the same lattice. The perfect cell's atoms hardly moved. The valence-band top is the perfect cell's highest level, moved by r²SCAN's step from its k-point to the true top. The gap of 4.15 eV is DD-RSH-CAM's by our DFT code on r²SCAN's structure, plus the 0.01 eV by which relaxing widened it at the cell's k-point. These values leave out spin–orbit coupling, which hardly changes the ground state's gap. DD-RSH-CAM's share of exact exchange falls from 100% at short range to 24% at long range, which is the inverse of the crystal's electronic permittivity, and is half way between at 0.3 Å.", "With r²SCAN, VASP also relaxed the states that are stable or nearly so in a larger supercell, of 144 atoms whose images lie 13.5 Å apart, and corrected them likewise. That changed their energies by +0.15 eV at +3, +0.03 eV at +2, +0.06 eV at +1, −0.09 eV at 0 and −0.06 eV at −1. DD-RSH-CAM wasn't run in that cell, and its energies at those charges are given the same changes. A still larger cell might move a level by up to as much again, either way.", "As the Fermi level rises through the gap, the defect's charge goes from +3 to +2, then 0, then −1. (+3/+2) lies 1.58 eV above the valence-band top and 2.57 eV below the conduction-band bottom. (+2/0) lies 2.09 eV above the valence-band top and 2.06 eV below the conduction-band bottom. It takes more than one electron at once (negative U), and there the charge +1 lies 0.27 eV higher. (0/−1) lies 2.75 eV above the valence-band top and 1.40 eV below the conduction-band bottom.", "Counting from the valence-band top, the study from r²SCAN's energies, in HSE06's gap of 2.8 eV, has (+3/+2) at 0.41 eV; (+2/0) unsettled at 1.06 eV; (0/−1) at 1.58 eV. That puts (+3/+2) 2.43 eV and (0/−1) 1.26 eV below HSE06's conduction-band bottom. That study's energy at a charge of 0 isn't plain r²SCAN's, whose self-interaction tends to spread a carrier. The trapped hole's energy is taken from its orbital, as calculated in the same structure without that carrier.", "At a charge of −1, it has 3 O at 1.41 Å, where Sn had 6 O at 2.06 Å (of which 3 O are now 2.95 to 3.05 Å away), and lies 1.2 Å off the site. At a charge of 0, with one unpaired electron and 89% of the atoms' spin on one O, it has 3 O at 1.41 Å, where Sn had 6 O at 2.06 Å (of which 3 O are now 2.94 Å away), and lies 1.2 Å off the site. At a charge of +2, with one unpaired electron and 86% of the atoms' spin on two O, it has 4 O at 1.44 to 1.62 Å, where Sn had 6 O at 2.06 Å (of which 2 O are now 2.49 to 2.90 Å away), and lies 0.9 Å off the site, and one O atom has moved 1.6 Å towards the defect's site, and two O have formed a bond of 1.30 Å. At a charge of +3, it has 4 O at 1.41 to 1.77 Å, where Sn had 6 O at 2.06 Å (of which 2 O are now 2.60 to 2.66 Å away), and lies 1.0 Å off the site, and one O atom has moved 1.8 Å towards the defect's site, and two O have formed a bond of 1.38 Å.", "The defect's own relaxation in DD-RSH-CAM gained 0.25 eV at +3, 0.24 eV at +2, 0.45 eV at +1, 0.13 eV at 0 and 0.11 eV at −1. With self-interaction taken out, the study in r²SCAN traps a hole 1.58 eV from the valence-band top, at a charge of 0. Methods can differ by half an eV or more on such a carrier, even on one structure.", "At a charge of 0 the defect can capture an electron from the conduction-band bottom, which frees 1.40 eV. The atoms then move, by 2.1 amu^½ Å in mass-weighted distance, and give 1.35 eV to phonons, so the emission peaks at 0.05 eV. Of that relaxation, 0.33 eV is the correction for the cell's size, mostly for the ions' polarisation beyond it. The motion and its forces are only those within the cell. By the forces that set off that motion, the phonons' mean energy is 62 meV, and so the Huang–Rhys factor is 22. That makes the band 0.68 eV wide at half its height in the cold, and 0.75 eV at 300 K. The two states' parabolas cross 0.00 eV up, which is the classical barrier to capture without light. Any error in DD-RSH-CAM's gap passes into these energies. Stiff modes rule the phonons' mean energy, so the Huang–Rhys factor is a lower bound. By these energies so much of what the capture frees goes to phonons that it would hardly give light, so its peak and width are only for information. This hybrid's light wasn't checked against measurement.", "The functionals r²SCAN, HSE06 and DD-RSH-CAM agree that this defect can turn positive (a donor level) or negative (an acceptor level), and that it is stable at a charge of +3, +2, 0 and −1. A level counts here however deep it is, and needn't dope the crystal. Of the levels that can be compared, (+3/+2) differs most: r²SCAN, HSE06 and DD-RSH-CAM put it 14%, 22% and 38% of the way up their gaps, and differ by 24% of the gap. Levels that aren't settled in r²SCAN are left out of this comparison, and the functionals may differ more on those. These results aren't independent: each hybrid starts from r²SCAN's structures and spins and tries no other charge, and r²SCAN takes HSE06's band edges.", "Across a series of dopants on Sn's site in this crystal, r²SCAN, HSE06 and DD-RSH-CAM only partly agree on the trend of the levels that all three give as values. Among 12 dopants, 15 pairs of those levels have the same charges and lie at least 5% of the gap apart in some functional, and all three put 10 of these pairs in the same order. That leaves out any level that one of them doesn't settle, on which they may agree less. On whether a dopant can turn positive, negative, both or neither anywhere in the gap, they agree for 8 of the 12 whose stable charges all three give."]}, "run_times": {"this_property": ["Our DFT code, r²SCAN DFPT permittivity and Born charges with their ground state (6 atoms, 192 k-points, further k-points of its own for the field's response): 23 s on 4 vCPUs (Intel Xeon 6975P-C).", "Our DFT code, RPA@r²SCAN dielectric matrix at one q-point with its ground state (6 atoms, 8 k-points, 651 empty bands, 150 eV screening cutoff): 4 s on 4 vCPUs (AMD EPYC).", "Our DFT code, DD-RSH-CAM single point (6 atoms, 175 k-points): 8 s on 16 vCPUs (AMD EPYC).", "Our DFT code, r²SCAN single point (6 atoms, 175 k-points): 2 s on 4 vCPUs (AMD EPYC).", "Our DFT code, HSE06 single point (6 atoms, 175 k-points): 9 s on 16 vCPUs (AMD EPYC).", "Our DFT code, r²SCAN single point with band energies (6 atoms, 250 k-points, bands at 4 k-points): 5 s on 4 vCPUs (AMD EPYC).", "Our DFT code, r²SCAN DFPT Γ-point phonons, permittivity and Born charges with their ground state (6 atoms, 192 k-points, further k-points of its own for the field's response): 4 s on one H100 GPU.", "pydefect, finite-size charge corrections, 46 runs: 2 to 5 s each on 4 vCPUs (AMD EPYC), summing to 2.3 min.", "Its runs, timed or not, include those on the perfect crystal, and the semilocal search for the defect's structures."]}}